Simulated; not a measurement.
{"material": "amorphous Zr₀.₇Si₀.₃O₂ on 4H-SiC", "family": "amorphous insulators on GaN and silicon carbide", "design": {"channel": "4H-SiC", "host": "Zr", "guest": "Si", "share": 0.3, "nitrogen": 0}, "what": "one periodic stack of amorphous Zr₀.₇Si₀.₃O₂ and 4H-SiC(0001), with two interfaces", "formula": "Zr23C120H24O78Si130", "method": "Quenched from the melt with the learned potential PET-MAD, and partly relaxed in r²SCAN with the channel's inner planes held. The barriers use this stack's line-up, HSE06 edges for the channel, and dielectric-dependent PBE0 edges for the vibrating glass. The channel is two mirrored halves, whose backs are capped with hydrogen and face each other across a gap.", "check_against_measurements": {"summary": "Barriers for holes were compared with 18 photoemission values from three groups, mostly of simple oxides on GaN. A change of insulator within one group's values was 0.63 eV off, against 1.03 eV for predicting no change, but among the metal oxides alone it was hardly better than predicting no change. Barriers for electrons failed the same check (1.6 eV off, no better than no change), and oxynitrides, the interface's own dipole and the other properties are unchecked.", "properties": {"barrier for holes": {"bar": "missed, with an error in a change of 0.63 eV, where 0.5 was allowed and predicting no change gives 1.03", "least_change_taken_as_resolved": "0.65 eV"}}, "failed": {"barrier for electrons": "an error in a change of 1.63 eV, against a bar of 0.50 and 1.60 for predicting no change"}}, "known_limit": "Against 12 measured cases on GaN and SiC, ten of this method's conduction edges were within about 0.8 eV, as often high as low. MgO's was about 3 eV too low, and that of an oxide of Al and Ti 1.5 eV too high. So a change in the barrier for electrons between insulators was no better than predicting none.", "caveats": ["By our own rule, a cell is partly crystallised if its cations' strongest Bragg peak is over half a perfect crystal's. Glassy ones have 0.15 to 0.4 of it, and some lie between.", "The hybrid's gaps of these glasses can miss those of real films by about 2 eV either way. Silica's is 9.9 eV against a measured 8.9 (Afanas'ev and Stesmans, 2000), and MgO's barriers on GaN are 2.3 eV for holes and 0.1 for electrons, against a measured 1.2 and 2.8 (Supardan and colleagues, 2019)."], "quench_ps": 13.8, "partly_crystallised": false, "strongest_bragg_peak_of_the_cations": 0.417, "barriers_ev": {"electrons": 0.691, "holes": 2.395}, "r2scan_gap_at_one_k_point_ev": 2.758, "largest_force_left_ev_angstrom": 0.096, "structure_from_learned_potential": {"lattice_angstrom": [[9.228, 5.328, 0.0], [-9.228, 5.328, 0.0], [0.0, 0.0, 43.978]], "sites_fractional": [["Si", 0.9976, 0.5011, 0.6209], ["Si", 0.162, 0.8311, 0.6238], ["Si", 0.9974, 0.0027, 0.6239], ["Si", 0.1615, 0.3358, 0.624], ["Si", 0.3331, 0.6753, 0.623], ["Si", 0.3303, 0.1725, 0.625], ["Si", 0.4993, 0.5003, 0.6255], ["Si", 0.6645, 0.8346, 0.6216], ["Si", 0.5036, 0.0071, 0.6238], ["Si", 0.6665, 0.3393, 0.6232], ["Si", 0.8314, 0.6678, 0.6231], ["Si", 0.8345, 0.1723, 0.6234], ["C", 0.1653, 0.6696, 0.608], ["C", 0.3311, 0.0025, 0.6113], ["C", 0.164, 0.1694, 0.6098], ["C", 0.3323, 0.5038, 0.6112], ["C", 0.4996, 0.8386, 0.6083], ["C", 0.4968, 0.3343, 0.6092], ["C", 0.6641, 0.6662, 0.6092], ["C", 0.8333, 0.0035, 0.6089], ["C", 0.6682, 0.1721, 0.6091], ["C", 0.8322, 0.5035, 0.6081], ["C", 0.9993, 0.8367, 0.6096], ["C", 0.999, 0.3349, 0.6079], ["Si", 0.1666, 0.6675, 0.5655], ["Si", 0.333, 0.0006, 0.5668], ["Si", 0.1662, 0.1671, 0.5664], ["Si", 0.3333, 0.5006, 0.5669], ["Si", 0.4998, 0.8344, 0.5657], ["Si", 0.4991, 0.3334, 0.5664], ["Si", 0.6658, 0.6658, 0.5662], ["Si", 0.8338, 0.0009, 0.566], ["Si", 0.667, 0.1676, 0.5661], ["Si", 0.8327, 0.5005, 0.5656], ["Si", 0.0, 0.834, 0.5662], ["Si", 0.9998, 0.333, 0.5656], ["C", 0.1667, 0.5, 0.5517], ["C", 0.3333, 0.8333, 0.5517], ["C", 0.1667, 1.0, 0.5517], ["C", 0.3333, 0.3333, 0.5517], ["C", 0.5, 0.6667, 0.5517], ["C", 0.5, 0.1667, 0.5517], ["C", 0.6667, 0.5, 0.5517], ["C", 0.8333, 0.8333, 0.5517], ["C", 0.6667, 1.0, 0.5517], ["C", 0.8333, 0.3333, 0.5517], ["C", 0.0, 0.6667, 0.5517], ["C", 0.0, 0.1667, 0.5517], ["Si", 0.1667, 0.5, 0.5086], ["Si", 0.3333, 0.8333, 0.5086], ["Si", 0.1667, 1.0, 0.5086], ["Si", 0.3333, 0.3333, 0.5086], ["Si", 0.5, 0.6667, 0.5086], ["Si", 0.5, 0.1667, 0.5086], ["Si", 0.6667, 0.5, 0.5086], ["Si", 0.8333, 0.8333, 0.5086], ["Si", 0.6667, 1.0, 0.5086], ["Si", 0.8333, 0.3333, 0.5086], ["Si", 0.0, 0.6667, 0.5086], ["Si", 0.0, 0.1667, 0.5086], ["C", 0.1667, 0.6667, 0.4943], ["C", 0.3333, 0.0, 0.4943], ["C", 0.1667, 0.1667, 0.4943], ["C", 0.3333, 0.5, 0.4943], ["C", 0.5, 0.8333, 0.4943], ["C", 0.5, 0.3333, 0.4943], ["C", 0.6667, 0.6667, 0.4943], ["C", 0.8333, 0.0, 0.4943], ["C", 0.6667, 0.1667, 0.4943], ["C", 0.8333, 0.5, 0.4943], ["C", 0.0, 0.8333, 0.4943], ["C", 0.0, 0.3333, 0.4943], ["Si", 0.1667, 0.6667, 0.4514], ["Si", 0.3333, 0.0, 0.4514], ["Si", 0.1667, 0.1667, 0.4514], ["Si", 0.3333, 0.5, 0.4514], ["Si", 0.5, 0.8333, 0.4514], ["Si", 0.5, 0.3333, 0.4514], ["Si", 0.6667, 0.6667, 0.4514], ["Si", 0.8333, 0.0, 0.4514], ["Si", 0.6667, 0.1667, 0.4514], ["Si", 0.8333, 0.5, 0.4514], ["Si", 0.0, 0.8333, 0.4514], ["Si", 0.0, 0.3333, 0.4514], ["C", 1.0, 0.5, 0.4372], ["C", 0.1667, 0.8333, 0.4372], ["C", 0.0, 0.0, 0.4372], ["C", 0.1667, 0.3333, 0.4372], ["C", 0.3333, 0.6667, 0.4372], ["C", 0.3333, 0.1667, 0.4372], ["C", 0.5, 0.5, 0.4372], ["C", 0.6667, 0.8333, 0.4372], ["C", 0.5, 1.0, 0.4372], ["C", 0.6667, 0.3333, 0.4372], ["C", 0.8333, 0.6667, 0.4372], ["C", 0.8333, 0.1667, 0.4372], ["Si", 1.0, 0.5, 0.3941], ["Si", 0.1667, 0.8333, 0.3941], ["Si", 0.0, 0.0, 0.3941], ["Si", 0.1667, 0.3333, 0.3941], ["Si", 0.3333, 0.6667, 0.3941], ["Si", 0.3333, 0.1667, 0.3941], ["Si", 0.5, 0.5, 0.3941], ["Si", 0.6667, 0.8333, 0.3941], ["Si", 0.5, 1.0, 0.3941], ["Si", 0.6667, 0.3333, 0.3941], ["Si", 0.8333, 0.6667, 0.3941], ["Si", 0.8333, 0.1667, 0.3941], ["C", 0.1667, 0.6667, 0.3798], ["C", 0.3333, 0.0, 0.3798], ["C", 0.1667, 0.1667, 0.3798], ["C", 0.3333, 0.5, 0.3798], ["C", 0.5, 0.8333, 0.3798], ["C", 0.5, 0.3333, 0.3798], ["C", 0.6667, 0.6667, 0.3798], ["C", 0.8333, 0.0, 0.3798], ["C", 0.6667, 0.1667, 0.3798], ["C", 0.8333, 0.5, 0.3798], ["C", 0.0, 0.8333, 0.3798], ["C", 0.0, 0.3333, 0.3798], ["H", 0.1667, 0.6667, 0.3554], ["H", 0.3333, 0.0, 0.3554], ["H", 0.1667, 0.1667, 0.3554], ["H", 0.3333, 0.5, 0.3554], ["H", 0.5, 0.8333, 0.3554], ["H", 0.5, 0.3333, 0.3554], ["H", 0.6667, 0.6667, 0.3554], ["H", 0.8333, 0.0, 0.3554], ["H", 0.6667, 0.1667, 0.3554], ["H", 0.8333, 0.5, 0.3554], ["H", 0.0, 0.8333, 0.3554], ["H", 0.0, 0.3333, 0.3554], ["Si", 0.9992, 0.5028, 0.9996], ["Si", 0.1683, 0.8382, 0.0026], ["Si", 0.0006, 0.0005, 0.001], ["Si", 0.1654, 0.335, 0.9993], ["Si", 0.3356, 0.6694, 1.0], ["Si", 0.3329, 0.1723, 0.0006], ["Si", 0.5003, 0.503, 0.9975], ["Si", 0.6682, 0.8378, 0.9976], ["Si", 0.4949, 0.0008, 0.0008], ["Si", 0.6652, 0.3354, 0.0001], ["Si", 0.8402, 0.6698, 0.9982], ["Si", 0.8309, 0.1687, 0.999], ["C", 0.1674, 0.6676, 0.0142], ["C", 0.3336, 0.0061, 0.0154], ["C", 0.1658, 0.1694, 0.0147], ["C", 0.334, 0.5008, 0.0133], ["C", 0.5018, 0.8362, 0.0139], ["C", 0.5008, 0.3384, 0.0137], ["C", 0.6687, 0.6694, 0.0114], ["C", 0.8327, 0.0027, 0.0133], ["C", 0.6651, 0.168, 0.0138], ["C", 0.8326, 0.501, 0.0141], ["C", 0.9993, 0.8348, 0.0153], ["C", 0.9984, 0.3349, 0.0132], ["Si", 0.1666, 0.6662, 0.0572], ["Si", 0.3335, 0.0014, 0.0578], ["Si", 0.1666, 0.1672, 0.0574], ["Si", 0.3337, 0.4999, 0.0567], ["Si", 0.5007, 0.8338, 0.057], ["Si", 0.5003, 0.3348, 0.057], ["Si", 0.6669, 0.6671, 0.0559], ["Si", 0.8327, 0.0003, 0.0568], ["Si", 0.6666, 0.167, 0.057], ["Si", 0.8332, 0.5003, 0.057], ["Si", 0.9993, 0.8333, 0.0576], ["Si", 0.9996, 0.3335, 0.0568], ["C", 0.1667, 0.5, 0.0714], ["C", 0.3333, 0.8333, 0.0714], ["C", 0.1667, 1.0, 0.0714], ["C", 0.3333, 0.3333, 0.0714], ["C", 0.5, 0.6667, 0.0714], ["C", 0.5, 0.1667, 0.0714], ["C", 0.6667, 0.5, 0.0714], ["C", 0.8333, 0.8333, 0.0714], ["C", 0.6667, 1.0, 0.0714], ["C", 0.8333, 0.3333, 0.0714], ["C", 0.0, 0.6667, 0.0714], ["C", 0.0, 0.1667, 0.0714], ["Si", 0.1667, 0.5, 0.1145], ["Si", 0.3333, 0.8333, 0.1145], ["Si", 0.1667, 1.0, 0.1145], ["Si", 0.3333, 0.3333, 0.1145], ["Si", 0.5, 0.6667, 0.1145], ["Si", 0.5, 0.1667, 0.1145], ["Si", 0.6667, 0.5, 0.1145], ["Si", 0.8333, 0.8333, 0.1145], ["Si", 0.6667, 1.0, 0.1145], ["Si", 0.8333, 0.3333, 0.1145], ["Si", 0.0, 0.6667, 0.1145], ["Si", 0.0, 0.1667, 0.1145], ["C", 0.1667, 0.6667, 0.1288], ["C", 0.3333, 0.0, 0.1288], ["C", 0.1667, 0.1667, 0.1288], ["C", 0.3333, 0.5, 0.1288], ["C", 0.5, 0.8333, 0.1288], ["C", 0.5, 0.3333, 0.1288], ["C", 0.6667, 0.6667, 0.1288], ["C", 0.8333, 0.0, 0.1288], ["C", 0.6667, 0.1667, 0.1288], ["C", 0.8333, 0.5, 0.1288], ["C", 0.0, 0.8333, 0.1288], ["C", 0.0, 0.3333, 0.1288], ["Si", 0.1667, 0.6667, 0.1718], ["Si", 0.3333, 0.0, 0.1718], ["Si", 0.1667, 0.1667, 0.1718], ["Si", 0.3333, 0.5, 0.1718], ["Si", 0.5, 0.8333, 0.1718], ["Si", 0.5, 0.3333, 0.1718], ["Si", 0.6667, 0.6667, 0.1718], ["Si", 0.8333, 0.0, 0.1718], ["Si", 0.6667, 0.1667, 0.1718], ["Si", 0.8333, 0.5, 0.1718], ["Si", 0.0, 0.8333, 0.1718], ["Si", 0.0, 0.3333, 0.1718], ["C", 1.0, 0.5, 0.1859], ["C", 0.1667, 0.8333, 0.1859], ["C", 0.0, 0.0, 0.1859], ["C", 0.1667, 0.3333, 0.1859], ["C", 0.3333, 0.6667, 0.1859], ["C", 0.3333, 0.1667, 0.1859], ["C", 0.5, 0.5, 0.1859], ["C", 0.6667, 0.8333, 0.1859], ["C", 0.5, 1.0, 0.1859], ["C", 0.6667, 0.3333, 0.1859], ["C", 0.8333, 0.6667, 0.1859], ["C", 0.8333, 0.1667, 0.1859], ["Si", 1.0, 0.5, 0.229], ["Si", 0.1667, 0.8333, 0.229], ["Si", 0.0, 0.0, 0.229], ["Si", 0.1667, 0.3333, 0.229], ["Si", 0.3333, 0.6667, 0.229], ["Si", 0.3333, 0.1667, 0.229], ["Si", 0.5, 0.5, 0.229], ["Si", 0.6667, 0.8333, 0.229], ["Si", 0.5, 1.0, 0.229], ["Si", 0.6667, 0.3333, 0.229], ["Si", 0.8333, 0.6667, 0.229], ["Si", 0.8333, 0.1667, 0.229], ["C", 0.1667, 0.6667, 0.2433], ["C", 0.3333, 0.0, 0.2433], ["C", 0.1667, 0.1667, 0.2433], ["C", 0.3333, 0.5, 0.2433], ["C", 0.5, 0.8333, 0.2433], ["C", 0.5, 0.3333, 0.2433], ["C", 0.6667, 0.6667, 0.2433], ["C", 0.8333, 0.0, 0.2433], ["C", 0.6667, 0.1667, 0.2433], ["C", 0.8333, 0.5, 0.2433], ["C", 0.0, 0.8333, 0.2433], ["C", 0.0, 0.3333, 0.2433], ["H", 0.1667, 0.6667, 0.2677], ["H", 0.3333, 0.0, 0.2677], ["H", 0.1667, 0.1667, 0.2677], ["H", 0.3333, 0.5, 0.2677], ["H", 0.5, 0.8333, 0.2677], ["H", 0.5, 0.3333, 0.2677], ["H", 0.6667, 0.6667, 0.2677], ["H", 0.8333, 0.0, 0.2677], ["H", 0.6667, 0.1667, 0.2677], ["H", 0.8333, 0.5, 0.2677], ["H", 0.0, 0.8333, 0.2677], ["H", 0.0, 0.3333, 0.2677], ["O", 0.9021, 0.2402, 0.7633], ["Zr", 0.1164, 0.7462, 0.8267], ["O", 0.8425, 0.1758, 0.661], ["Zr", 0.177, 0.1974, 0.6929], ["O", 0.8613, 0.5164, 0.7728], ["Zr", 0.561, 0.384, 0.6936], ["O", 0.6474, 0.734, 0.8975], ["O", 0.7808, 0.8276, 0.712], ["O", 0.7095, 0.4496, 0.908], ["O", 0.2889, 0.592, 0.9037], ["O", 0.7006, 0.5369, 0.7263], ["O", 0.5248, 0.1894, 0.7061], ["Zr", 0.8774, 0.9124, 0.8085], ["O", 0.0785, 0.3503, 0.8808], ["O", 0.3181, 0.186, 0.6626], ["O", 0.2889, 0.1266, 0.7967], ["Zr", 0.3264, 0.0597, 0.8764], ["Zr", 0.7643, 0.9945, 0.6883], ["O", 0.78, 0.7988, 0.8483], ["O", 0.3414, 0.8922, 0.7042], ["O", 0.3509, 0.6707, 0.9632], ["O", 0.3631, 0.0585, 0.752], ["O", 0.0063, 0.0029, 0.9637], ["O", 0.1366, 0.5865, 0.7947], ["O", 0.46, 0.5818, 0.7322], ["O", 0.1566, 0.6177, 0.7055], ["O", 0.1645, 0.6115, 0.8535], ["O", 0.5507, 0.1064, 0.7928], ["Si", 0.4352, 0.4215, 0.8605], ["O", 0.6586, 0.3331, 0.9621], ["O", 0.3309, 0.704, 0.6596], ["O", 0.7811, 0.0352, 0.8218], ["O", 0.9493, 0.1293, 0.7162], ["O", 0.8002, 0.2102, 0.9044], ["Si", 0.8561, 0.5519, 0.7369], ["O", 0.8407, 0.677, 0.6601], ["O", 0.2852, 0.1841, 0.908], ["O", 0.1593, 0.326, 0.9618], ["O", 0.6712, 0.8473, 0.9599], ["O", 0.9573, 0.0789, 0.9061], ["Si", 0.9254, 0.1104, 0.7533], ["O", 0.7903, 0.3562, 0.8214], ["O", 0.5032, 0.4891, 0.6624], ["O", 0.3394, 0.8323, 0.8154], ["O", 0.0381, 0.075, 0.8377], ["O", 0.998, 0.493, 0.6573], ["Zr", 0.9518, 0.3897, 0.7949], ["O", 0.2877, 0.4117, 0.7769], ["Zr", 0.1571, 0.9785, 0.7596], ["Zr", 0.3424, 0.6409, 0.8109], ["Zr", 0.0467, 0.718, 0.9342], ["O", 0.4777, 0.9995, 0.9641], ["O", 0.3444, 0.2496, 0.8512], ["Zr", 0.7142, 0.4857, 0.8079], ["O", 0.3335, 0.1911, 0.9633], ["O", 0.4968, 0.0724, 0.8563], ["O", 0.542, 0.3412, 0.7832], ["Si", 0.6569, 0.8203, 0.8659], ["O", 0.0122, 0.5378, 0.9051], ["O", 0.1427, 0.3255, 0.6617], ["O", 0.1735, 0.377, 0.7205], ["O", 0.6191, 0.0029, 0.7136], ["Si", 0.4477, 0.1652, 0.7808], ["O", 0.6013, 0.4941, 0.8475], ["O", 0.523, 0.8899, 0.9177], ["O", 0.8201, 0.1715, 0.9609], ["O", 0.8943, 0.6277, 0.8409], ["O", 0.1679, 0.9036, 0.8549], ["Zr", 0.1278, 0.1612, 0.9356], ["O", 0.8725, 0.6751, 0.9618], ["Zr", 0.0227, 0.4121, 0.695], ["O", 0.9952, 0.0022, 0.6626], ["O", 0.0611, 0.1099, 0.7728], ["Zr", 0.7895, 0.6339, 0.8785], ["Si", 0.4989, 0.0336, 0.6975], ["O", 0.274, 0.8916, 0.9127], ["Zr", 0.9309, 0.1612, 0.8608], ["O", 0.8739, 0.4315, 0.7182], ["Si", 0.4341, 0.9719, 0.9286], ["Zr", 0.4608, 0.6559, 0.9284], ["Zr", 0.9457, 0.8164, 0.693], ["Si", 0.245, 0.7519, 0.6834], ["O", 0.4984, 0.139, 0.9154], ["O", 0.9791, 0.7234, 0.7307], ["O", 0.5148, 0.7738, 0.8457], ["Zr", 0.4924, 0.3246, 0.9298], ["O", 0.668, 0.3554, 0.6596], ["O", 0.0451, 0.3045, 0.8218], ["O", 0.4517, 0.4547, 0.8971], ["O", 0.7229, 0.9879, 0.8761], ["O", 0.5194, 0.0201, 0.6606], ["O", 0.1486, 0.8083, 0.6623], ["Si", 0.3218, 0.4278, 0.74], ["Zr", 0.7552, 0.0146, 0.9252], ["O", 0.9503, 0.7714, 0.903], ["O", 0.6637, 0.8415, 0.6581], ["Zr", 0.2102, 0.2582, 0.8138], ["O", 0.7375, 0.6877, 0.7885], ["O", 0.8004, 0.9472, 0.7648], ["Zr", 0.6439, 0.725, 0.7526], ["O", 0.991, 0.5049, 0.962], ["O", 0.3579, 0.3093, 0.7222], ["O", 0.0402, 0.8507, 0.795], ["O", 0.1123, 0.0043, 0.7158], ["Si", 0.1375, 0.5219, 0.8848], ["O", 0.3453, 0.4712, 0.8375], ["Zr", 0.5565, 0.9862, 0.8253], ["O", 0.5061, 0.7409, 0.7828], ["O", 0.497, 0.5012, 0.9586], ["O", 0.1743, 0.8448, 0.9662], ["Zr", 0.8267, 0.3661, 0.9304]]}, "structure_after_r2scan": {"lattice_angstrom": [[9.228, 5.328, 0.0], [-9.228, 5.328, 0.0], [0.0, 0.0, 43.978]], "sites_fractional": [["Si", 0.9979, 0.4973, 0.621], ["Si", 0.163, 0.8272, 0.6236], ["Si", 0.9976, 0.9982, 0.6238], ["Si", 0.1616, 0.3314, 0.624], ["Si", 0.3332, 0.671, 0.6225], ["Si", 0.331, 0.1684, 0.6246], ["Si", 0.4992, 0.4966, 0.6256], ["Si", 0.6639, 0.8307, 0.6216], ["Si", 0.5031, 0.003, 0.6234], ["Si", 0.6666, 0.3356, 0.6231], ["Si", 0.8315, 0.664, 0.6229], ["Si", 0.8339, 0.1674, 0.6235], ["C", 0.1653, 0.6658, 0.608], ["C", 0.3311, 0.9989, 0.6111], ["C", 0.1641, 0.1656, 0.6098], ["C", 0.3322, 0.5001, 0.6112], ["C", 0.4995, 0.8351, 0.6082], ["C", 0.4973, 0.3313, 0.6092], ["C", 0.6641, 0.6632, 0.6093], ["C", 0.8331, 0.9995, 0.609], ["C", 0.6681, 0.1686, 0.6092], ["C", 0.8325, 0.5001, 0.6081], ["C", 0.9998, 0.833, 0.6097], ["C", 0.9987, 0.3311, 0.6081], ["Si", 0.1665, 0.6668, 0.5655], ["Si", 0.3328, 0.9999, 0.5667], ["Si", 0.166, 0.1664, 0.5664], ["Si", 0.3332, 0.4998, 0.5668], ["Si", 0.4999, 0.8338, 0.5657], ["Si", 0.4993, 0.3329, 0.5663], ["Si", 0.6657, 0.6651, 0.5662], ["Si", 0.8338, 0.0003, 0.566], ["Si", 0.6672, 0.1671, 0.5662], ["Si", 0.8328, 0.4999, 0.5657], ["Si", 0.0002, 0.8334, 0.5662], ["Si", 0.9996, 0.3323, 0.5656], ["C", 0.1667, 0.5, 0.5517], ["C", 0.3333, 0.8333, 0.5517], ["C", 0.1667, 1.0, 0.5517], ["C", 0.3333, 0.3333, 0.5517], ["C", 0.5, 0.6667, 0.5517], ["C", 0.5, 0.1667, 0.5517], ["C", 0.6667, 0.5, 0.5517], ["C", 0.8333, 0.8333, 0.5517], ["C", 0.6667, 1.0, 0.5517], ["C", 0.8333, 0.3333, 0.5517], ["C", 0.0, 0.6667, 0.5517], ["C", 0.0, 0.1667, 0.5517], ["Si", 0.1667, 0.5, 0.5086], ["Si", 0.3333, 0.8333, 0.5086], ["Si", 0.1667, 1.0, 0.5086], ["Si", 0.3333, 0.3333, 0.5086], ["Si", 0.5, 0.6667, 0.5086], ["Si", 0.5, 0.1667, 0.5086], ["Si", 0.6667, 0.5, 0.5086], ["Si", 0.8333, 0.8333, 0.5086], ["Si", 0.6667, 1.0, 0.5086], ["Si", 0.8333, 0.3333, 0.5086], ["Si", 0.0, 0.6667, 0.5086], ["Si", 0.0, 0.1667, 0.5086], ["C", 0.1667, 0.6667, 0.4943], ["C", 0.3333, 0.0, 0.4943], ["C", 0.1667, 0.1667, 0.4943], ["C", 0.3333, 0.5, 0.4943], ["C", 0.5, 0.8333, 0.4943], ["C", 0.5, 0.3333, 0.4943], ["C", 0.6667, 0.6667, 0.4943], ["C", 0.8333, 0.0, 0.4943], ["C", 0.6667, 0.1667, 0.4943], ["C", 0.8333, 0.5, 0.4943], ["C", 0.0, 0.8333, 0.4943], ["C", 0.0, 0.3333, 0.4943], ["Si", 0.1667, 0.6667, 0.4514], ["Si", 0.3333, 0.0, 0.4514], ["Si", 0.1667, 0.1667, 0.4514], ["Si", 0.3333, 0.5, 0.4514], ["Si", 0.5, 0.8333, 0.4514], ["Si", 0.5, 0.3333, 0.4514], ["Si", 0.6667, 0.6667, 0.4514], ["Si", 0.8333, 0.0, 0.4514], ["Si", 0.6667, 0.1667, 0.4514], ["Si", 0.8333, 0.5, 0.4514], ["Si", 0.0, 0.8333, 0.4514], ["Si", 0.0, 0.3333, 0.4514], ["C", 1.0, 0.5, 0.4372], ["C", 0.1667, 0.8333, 0.4372], ["C", 0.0, 0.0, 0.4372], ["C", 0.1667, 0.3333, 0.4372], ["C", 0.3333, 0.6667, 0.4372], ["C", 0.3333, 0.1667, 0.4372], ["C", 0.5, 0.5, 0.4372], ["C", 0.6667, 0.8333, 0.4372], ["C", 0.5, 1.0, 0.4372], ["C", 0.6667, 0.3333, 0.4372], ["C", 0.8333, 0.6667, 0.4372], ["C", 0.8333, 0.1667, 0.4372], ["Si", 1.0, 0.5, 0.3941], ["Si", 0.1667, 0.8333, 0.3941], ["Si", 0.0, 0.0, 0.3941], ["Si", 0.1667, 0.3333, 0.3941], ["Si", 0.3333, 0.6667, 0.3941], ["Si", 0.3333, 0.1667, 0.3941], ["Si", 0.5, 0.5, 0.3941], ["Si", 0.6667, 0.8333, 0.3941], ["Si", 0.5, 1.0, 0.3941], ["Si", 0.6667, 0.3333, 0.3941], ["Si", 0.8333, 0.6667, 0.3941], ["Si", 0.8333, 0.1667, 0.3941], ["C", 0.1667, 0.6667, 0.3798], ["C", 0.3333, 0.0, 0.3798], ["C", 0.1667, 0.1667, 0.3798], ["C", 0.3333, 0.5, 0.3798], ["C", 0.5, 0.8333, 0.3798], ["C", 0.5, 0.3333, 0.3798], ["C", 0.6667, 0.6667, 0.3798], ["C", 0.8333, 0.0, 0.3798], ["C", 0.6667, 0.1667, 0.3798], ["C", 0.8333, 0.5, 0.3798], ["C", 0.0, 0.8333, 0.3798], ["C", 0.0, 0.3333, 0.3798], ["H", 0.1667, 0.6667, 0.3554], ["H", 0.3333, 0.0, 0.3554], ["H", 0.1667, 0.1667, 0.3554], ["H", 0.3333, 0.5, 0.3554], ["H", 0.5, 0.8333, 0.3554], ["H", 0.5, 0.3333, 0.3554], ["H", 0.6667, 0.6667, 0.3554], ["H", 0.8333, 0.0, 0.3554], ["H", 0.6667, 0.1667, 0.3554], ["H", 0.8333, 0.5, 0.3554], ["H", 0.0, 0.8333, 0.3554], ["H", 0.0, 0.3333, 0.3554], ["Si", 0.9983, 0.4994, 0.0002], ["Si", 0.1685, 0.8371, 0.002], ["Si", 0.9997, 0.9993, 0.0007], ["Si", 0.1661, 0.3326, 0.9989], ["Si", 0.336, 0.6675, 1.0], ["Si", 0.334, 0.1697, 0.0008], ["Si", 0.5011, 0.5002, 0.9978], ["Si", 0.6683, 0.8338, 0.9984], ["Si", 0.4961, 0.9981, 0.0012], ["Si", 0.6665, 0.333, 0.0003], ["Si", 0.8405, 0.6677, 0.9985], ["Si", 0.8306, 0.1653, 0.9993], ["C", 0.1674, 0.6664, 0.0139], ["C", 0.3341, 0.0035, 0.0153], ["C", 0.1662, 0.1672, 0.0144], ["C", 0.3342, 0.4989, 0.0132], ["C", 0.502, 0.8338, 0.0142], ["C", 0.5016, 0.336, 0.0138], ["C", 0.6691, 0.6666, 0.0119], ["C", 0.8325, 0.0003, 0.0135], ["C", 0.6655, 0.1657, 0.0139], ["C", 0.8328, 0.4991, 0.0144], ["C", 0.0001, 0.8343, 0.015], ["C", 0.999, 0.3323, 0.0131], ["Si", 0.1667, 0.6662, 0.0571], ["Si", 0.3333, 0.0009, 0.0577], ["Si", 0.1665, 0.1667, 0.0572], ["Si", 0.3336, 0.4994, 0.0566], ["Si", 0.5006, 0.8332, 0.0571], ["Si", 0.5004, 0.3343, 0.057], ["Si", 0.667, 0.6664, 0.0561], ["Si", 0.8327, 0.9999, 0.0569], ["Si", 0.6666, 0.1665, 0.0571], ["Si", 0.833, 0.4999, 0.0571], ["Si", 0.9995, 0.8334, 0.0574], ["Si", 0.9997, 0.3329, 0.0568], ["C", 0.1667, 0.5, 0.0714], ["C", 0.3333, 0.8333, 0.0714], ["C", 0.1667, 1.0, 0.0714], ["C", 0.3333, 0.3333, 0.0714], ["C", 0.5, 0.6667, 0.0714], ["C", 0.5, 0.1667, 0.0714], ["C", 0.6667, 0.5, 0.0714], ["C", 0.8333, 0.8333, 0.0714], ["C", 0.6667, 1.0, 0.0714], ["C", 0.8333, 0.3333, 0.0714], ["C", 0.0, 0.6667, 0.0714], ["C", 0.0, 0.1667, 0.0714], ["Si", 0.1667, 0.5, 0.1145], ["Si", 0.3333, 0.8333, 0.1145], ["Si", 0.1667, 1.0, 0.1145], ["Si", 0.3333, 0.3333, 0.1145], ["Si", 0.5, 0.6667, 0.1145], ["Si", 0.5, 0.1667, 0.1145], ["Si", 0.6667, 0.5, 0.1145], ["Si", 0.8333, 0.8333, 0.1145], ["Si", 0.6667, 1.0, 0.1145], ["Si", 0.8333, 0.3333, 0.1145], ["Si", 0.0, 0.6667, 0.1145], ["Si", 0.0, 0.1667, 0.1145], ["C", 0.1667, 0.6667, 0.1288], ["C", 0.3333, 0.0, 0.1288], ["C", 0.1667, 0.1667, 0.1288], ["C", 0.3333, 0.5, 0.1288], ["C", 0.5, 0.8333, 0.1288], ["C", 0.5, 0.3333, 0.1288], ["C", 0.6667, 0.6667, 0.1288], ["C", 0.8333, 0.0, 0.1288], ["C", 0.6667, 0.1667, 0.1288], ["C", 0.8333, 0.5, 0.1288], ["C", 0.0, 0.8333, 0.1288], ["C", 0.0, 0.3333, 0.1288], ["Si", 0.1667, 0.6667, 0.1718], ["Si", 0.3333, 0.0, 0.1718], ["Si", 0.1667, 0.1667, 0.1718], ["Si", 0.3333, 0.5, 0.1718], ["Si", 0.5, 0.8333, 0.1718], ["Si", 0.5, 0.3333, 0.1718], ["Si", 0.6667, 0.6667, 0.1718], ["Si", 0.8333, 0.0, 0.1718], ["Si", 0.6667, 0.1667, 0.1718], ["Si", 0.8333, 0.5, 0.1718], ["Si", 0.0, 0.8333, 0.1718], ["Si", 0.0, 0.3333, 0.1718], ["C", 1.0, 0.5, 0.1859], ["C", 0.1667, 0.8333, 0.1859], ["C", 0.0, 0.0, 0.1859], ["C", 0.1667, 0.3333, 0.1859], ["C", 0.3333, 0.6667, 0.1859], ["C", 0.3333, 0.1667, 0.1859], ["C", 0.5, 0.5, 0.1859], ["C", 0.6667, 0.8333, 0.1859], ["C", 0.5, 1.0, 0.1859], ["C", 0.6667, 0.3333, 0.1859], ["C", 0.8333, 0.6667, 0.1859], ["C", 0.8333, 0.1667, 0.1859], ["Si", 1.0, 0.5, 0.229], ["Si", 0.1667, 0.8333, 0.229], ["Si", 0.0, 0.0, 0.229], ["Si", 0.1667, 0.3333, 0.229], ["Si", 0.3333, 0.6667, 0.229], ["Si", 0.3333, 0.1667, 0.229], ["Si", 0.5, 0.5, 0.229], ["Si", 0.6667, 0.8333, 0.229], ["Si", 0.5, 1.0, 0.229], ["Si", 0.6667, 0.3333, 0.229], ["Si", 0.8333, 0.6667, 0.229], ["Si", 0.8333, 0.1667, 0.229], ["C", 0.1667, 0.6667, 0.2433], ["C", 0.3333, 0.0, 0.2433], ["C", 0.1667, 0.1667, 0.2433], ["C", 0.3333, 0.5, 0.2433], ["C", 0.5, 0.8333, 0.2433], ["C", 0.5, 0.3333, 0.2433], ["C", 0.6667, 0.6667, 0.2433], ["C", 0.8333, 0.0, 0.2433], ["C", 0.6667, 0.1667, 0.2433], ["C", 0.8333, 0.5, 0.2433], ["C", 0.0, 0.8333, 0.2433], ["C", 0.0, 0.3333, 0.2433], ["H", 0.1667, 0.6667, 0.2677], ["H", 0.3333, 0.0, 0.2677], ["H", 0.1667, 0.1667, 0.2677], ["H", 0.3333, 0.5, 0.2677], ["H", 0.5, 0.8333, 0.2677], ["H", 0.5, 0.3333, 0.2677], ["H", 0.6667, 0.6667, 0.2677], ["H", 0.8333, 0.0, 0.2677], ["H", 0.6667, 0.1667, 0.2677], ["H", 0.8333, 0.5, 0.2677], ["H", 0.0, 0.8333, 0.2677], ["H", 0.0, 0.3333, 0.2677], ["O", 0.9051, 0.2176, 0.7642], ["Zr", 0.1268, 0.7276, 0.8264], ["O", 0.8426, 0.1656, 0.6612], ["Zr", 0.176, 0.1828, 0.6926], ["O", 0.8732, 0.5008, 0.7725], ["Zr", 0.5588, 0.3739, 0.6932], ["O", 0.6542, 0.7153, 0.8981], ["O", 0.7838, 0.8126, 0.7116], ["O", 0.7217, 0.4379, 0.9081], ["O", 0.3025, 0.5787, 0.904], ["O", 0.7047, 0.5202, 0.7273], ["O", 0.5283, 0.1817, 0.706], ["Zr", 0.886, 0.8939, 0.8084], ["O", 0.0929, 0.3344, 0.8819], ["O", 0.3204, 0.18, 0.6624], ["O", 0.2992, 0.1148, 0.7956], ["Zr", 0.3325, 0.0414, 0.8767], ["Zr", 0.7698, 0.9846, 0.6883], ["O", 0.7879, 0.7802, 0.8485], ["O", 0.3454, 0.8835, 0.7043], ["O", 0.3513, 0.6685, 0.9631], ["O", 0.3773, 0.0411, 0.7526], ["O", 0.9983, 0.0038, 0.9632], ["O", 0.1479, 0.5687, 0.795], ["O", 0.467, 0.5585, 0.7316], ["O", 0.1614, 0.6106, 0.7054], ["O", 0.1716, 0.5931, 0.8543], ["O", 0.5598, 0.0926, 0.7946], ["Si", 0.446, 0.4016, 0.8598], ["O", 0.6635, 0.3299, 0.9625], ["O", 0.3318, 0.6968, 0.6593], ["O", 0.7885, 0.0138, 0.8224], ["O", 0.9546, 0.1098, 0.7168], ["O", 0.8161, 0.1967, 0.9037], ["Si", 0.8614, 0.5341, 0.7367], ["O", 0.8404, 0.6699, 0.66], ["O", 0.2926, 0.1666, 0.9082], ["O", 0.1617, 0.3214, 0.9614], ["O", 0.6721, 0.836, 0.9607], ["O", 0.9702, 0.0647, 0.9058], ["Si", 0.9302, 0.0893, 0.7538], ["O", 0.8029, 0.3414, 0.8213], ["O", 0.5021, 0.482, 0.6625], ["O", 0.3512, 0.8135, 0.8153], ["O", 0.0472, 0.0573, 0.838], ["O", 0.9991, 0.4889, 0.6574], ["Zr", 0.9622, 0.372, 0.7948], ["O", 0.2894, 0.3912, 0.7768], ["Zr", 0.1703, 0.9642, 0.7591], ["Zr", 0.354, 0.6218, 0.8107], ["Zr", 0.0445, 0.7005, 0.9361], ["O", 0.4783, 0.9912, 0.9646], ["O", 0.3543, 0.2298, 0.8506], ["Zr", 0.7274, 0.4716, 0.8077], ["O", 0.3356, 0.1878, 0.9634], ["O", 0.5053, 0.0514, 0.858], ["O", 0.555, 0.3272, 0.7829], ["Si", 0.666, 0.8024, 0.8666], ["O", 0.0221, 0.5184, 0.9063], ["O", 0.143, 0.3168, 0.6618], ["O", 0.1775, 0.3656, 0.7203], ["O", 0.6241, 0.9961, 0.7127], ["Si", 0.4597, 0.1515, 0.781], ["O", 0.6122, 0.4744, 0.8471], ["O", 0.5399, 0.8868, 0.9186], ["O", 0.82, 0.1643, 0.961], ["O", 0.9047, 0.6126, 0.8407], ["O", 0.1786, 0.8864, 0.8542], ["Zr", 0.1403, 0.1584, 0.9356], ["O", 0.8724, 0.6709, 0.9621], ["Zr", 0.0316, 0.4063, 0.6939], ["O", 0.996, 0.9942, 0.6627], ["O", 0.0647, 0.0883, 0.7734], ["Zr", 0.7989, 0.6182, 0.8782], ["Si", 0.5023, 0.0259, 0.6971], ["O", 0.2911, 0.8856, 0.9126], ["Zr", 0.9409, 0.1457, 0.8617], ["O", 0.8791, 0.4135, 0.7182], ["Si", 0.4493, 0.9676, 0.9288], ["Zr", 0.4711, 0.6533, 0.9304], ["Zr", 0.9513, 0.8041, 0.6928], ["Si", 0.2479, 0.7453, 0.6831], ["O", 0.517, 0.1364, 0.9161], ["O", 0.9808, 0.7053, 0.7296], ["O", 0.5251, 0.7568, 0.8461], ["Zr", 0.5006, 0.3154, 0.9299], ["O", 0.6683, 0.3498, 0.6597], ["O", 0.0526, 0.287, 0.8225], ["O", 0.4628, 0.4337, 0.8962], ["O", 0.7354, 0.9698, 0.8772], ["O", 0.5158, 0.0134, 0.6602], ["O", 0.1503, 0.8021, 0.6624], ["Si", 0.3239, 0.4088, 0.7401], ["Zr", 0.7728, 0.0037, 0.9263], ["O", 0.9609, 0.7543, 0.9024], ["O", 0.6627, 0.8349, 0.6583], ["Zr", 0.2162, 0.2386, 0.8141], ["O", 0.7511, 0.6721, 0.7884], ["O", 0.8052, 0.9263, 0.7651], ["Zr", 0.6539, 0.7019, 0.7516], ["O", 0.9884, 0.4976, 0.9624], ["O", 0.3534, 0.2859, 0.7228], ["O", 0.0546, 0.8353, 0.7944], ["O", 0.1201, 0.9898, 0.7156], ["Si", 0.1482, 0.5063, 0.8859], ["O", 0.3555, 0.4512, 0.837], ["Zr", 0.5649, 0.9683, 0.8264], ["O", 0.5141, 0.7134, 0.7822], ["O", 0.5001, 0.4979, 0.959], ["O", 0.1726, 0.845, 0.9654], ["Zr", 0.8309, 0.3483, 0.9301]]}, "definitions": "The barrier for holes is the channel's valence edge less the insulator's, and that for electrons is the insulator's conduction edge less the channel's. By our own rule, the glass's valence edge passes over one filled level for every 20 anions, which in oxides usually puts it 0.2 to 0.7 eV under the highest, and with nitrogen can put it further. Its conduction edge passes over up to as many empty levels that are spread over fewer than ten atoms.", "run_times": ["r²SCAN and HSE06 on the channel's crystal (8 atoms): 8 s on 16 vCPUs (Intel Xeon).", "melt, quench and vibrations of the glass with PET-MAD, 6 runs (102 atoms): 1,764 to 1,959 s each on 4 vCPUs (AMD EPYC).", "r²SCAN relaxation of the glass in the DFT code, 6 runs (102 atoms): 129 to 312 s each on 16 vCPUs (AMD EPYC, Intel Xeon).", "levels of the glass in the DFT code, once with HSE06 and twice with dielectric-dependent PBE0, 6 runs (102 atoms): 191 to 314 s each on 16 vCPUs (AMD EPYC, Intel Xeon).", "melt and quench of the insulator on the channel with PET-MAD, 10 runs (279 atoms): 809 to 1,711 s each on 16 vCPUs (AMD EPYC, Intel Xeon).", "r²SCAN relaxation of the stack in the DFT code, 10 runs (375 atoms): 168 to 806 s each on 16 vCPUs (AMD EPYC, Intel Xeon)."]}